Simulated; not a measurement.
{"formula": "UAs2", "space_group": "P4/nmm", "property": "relaxed structure and ground state", "method": {"name": "r²SCAN+rVV10", "program": "dft", "spin_orbit_shift_from": {"band gap": "r²SCAN+rVV10+SOC", "formation energy": "r²SCAN+rVV10+SOC"}, "in_general": "The crystal is relaxed with density functional theory in a plane-wave PAW code, using r²SCAN+rVV10, with spin. That is r²SCAN, a meta-GGA functional, with the nonlocal rVV10 term for dispersion forces. DFT starts from a learned potential's guess (PET-MAD or PET-OMat) where that lies near the starting structure, and from the starting structure too where the guess goes far. A few collinear magnetic orders are tried wherever a moment survives, and the relaxation keeps the starting symmetry unless such an order lowers it. All this is at 0 K, for perfectly ordered crystals, without zero-point energy, spin–orbit coupling or a Hubbard U.", "caveats": ["The moments on uranium are the spins alone, without the orbital moment, which opposes the spin and is usually as large or larger. The real moments on uranium, and their order, may be quite different, and in many such metals they vanish.", "DFT can miss strong correlation in the 5f bands of uranium, so the real states at the Fermi level may be quite different.", "In our tests, r²SCAN's volumes for metals with moments on uranium ran from 4% too small to 7% too large."]}, "notes": ["A partly filled 5f shell has several states in r²SCAN, and a calculation can end in one that is up to 0.1 eV per atom above the lowest, with another gap and another ranking of the magnetic orders. In our tests, r²SCAN's volumes for metals with moments on uranium ran from 4% too small to 7% too large.", "The moments on uranium are the spins alone, without the orbital moment, which opposes the spin and is usually as large or larger. The real moments on uranium, and their order, may be quite different, and in many such metals they vanish.", "Uranium has no stable isotope, so this crystal is radioactive."], "caution": "Some of these results are doubtful; see the notes after them.", "values": {"volume_Å3_per_atom": 21.57, "density_g_per_cm3": 9.95, "formation_energy_eV_per_atom": -0.875, "cohesive_energy_eV_per_atom": 4.92, "band_gap_eV": 0.0, "formation_energy_with_spin_orbit_eV_per_atom": -0.899, "band_gap_with_spin_orbit_eV": 0.0, "magnetic_order": "antiferromagnetic", "net_spin_moment_μB_per_formula_unit": 0.0, "largest_atomic_spin_moment_μB": 1.87}, "structure": {"origin_choice": 2, "cell": {"a": 3.972, "c": 8.202}, "sites": [["U", "2c", 0.25, 0.25, 0.282], ["As", "2a", 0.75, 0.25, 0], ["As", "2c", 0.25, 0.25, 0.639]], "relaxed_in": "r²SCAN+rVV10", "starting_structure": "a measured one from the Crystallography Open Database", "before_relaxation": {"space_group": "P4/nmm", "origin_choice": 2, "cell": {"a": 3.954, "c": 8.116}, "sites": [["U", "2c", 0.25, 0.25, 0.2827], ["As", "2a", 0.75, 0.25, 0], ["As", "2c", 0.25, 0.25, 0.641]]}}, "measured": ["Measured at an unlisted temperature: a = 3.954 Å and c = 8.116 Å (Journal de Physique (Paris) 26, 561, 1965; COD 1541347). The relaxed volume is 2.0% larger. In the measured cell, the relaxed fractional coordinates put every atom within 0.02 Å of its measured place."], "notes_on_the_results": {"notes": ["Relaxed UAs₂: space group P4/nmm, 6 atoms in the primitive cell, 21.57 Å³ per atom, 9.95 g/cm³", "Neighbours: U has 9 As (4 at 2.88, 1 at 2.93 and 4 at 3.05 Å). As1 has 4 As at 2.81 Å and 4 U at 3.05 Å. As2 has 5 U (4 at 2.88 and 1 at 2.93 Å). The shortest U–U distance is 3.97 Å.", "Formation energy: −0.875 eV per atom, from α-U (space group Cmcm) and grey As (space group R-3m).", "Magnetism: antiferromagnetic, with no net moment. Spins are opposed in half of the U–U pairs at 3.97 Å and in half at 4.55 Å. The spins form (100) layers 2.0 Å apart, two up and two down. The moments within atomic spheres, whose radii are about 0.4 of each atom's shortest bond and so grow with it, are U ±1.87 μB.", "This is the lowest state found from seven collinear starts. On the structure to which parallel spins first relaxed, rougher runs with fewer k-points give the states these energies in meV per U, by the share of U–U pairs that are opposed: this order (half at 3.96 Å, half at 4.56 Å and half at 5.44 Å), −82; none at 3.96 Å, all at 4.56 Å and none at 5.44 Å, −5.8; parallel, 0; none at 3.96 Å, none at 4.56 Å and all at 5.44 Å, +3.2; all at 3.96 Å, half at 4.56 Å and half at 5.44 Å, +12.8. With each relaxed and with the full k-points, this state lies 26 meV per U below parallel spins. The list leaves out further states, from +6.3 up.", "The fillings of the 5f orbitals in these states weren't compared, so some of the difference between them may not be a coupling of the spins. A test from parallel spins can end in the filling that they have here, and so can't rule that out.", "Parallel spins gain 71 meV per U by a distortion that changes the crystal's symmetry, to which an opposed order led, and the comparison allows for that. Much of that gain may come from another filling of the f orbitals, and not from the atoms' moves.", "This order strains the crystal by up to 1.4% and shifts atoms by up to 0.04 Å, which is averaged out in the structure above.", "The list is from before parallel spins gained 71 meV per U, so its differences hold much of that gain, and aren't couplings of the spins.", "Band gap (r²SCAN+rVV10): none, so it is a metal. The density of states at the Fermi level, averaged over about 0.1 eV, is 0.47 per eV per atom. DFT can miss strong correlation in the 5f bands of uranium, so the real states at the Fermi level may be quite different.", "In r²SCAN+rVV10 it is a metal with spin–orbit coupling and without it. The coupling raises the density of states at the Fermi level by 0.07 per eV per atom, to 0.54.", "Spin moments in μB with the coupling (and without it, on the same k-mesh), given without their signs, and started from the ground state's own along c: U 1.64 (1.86). Orbital moments aren't counted.", "In r²SCAN+rVV10 the coupling lowers the formation energy by 0.024 eV per atom, to −0.899."]}, "run_times": {"this_calculation": ["r²SCAN+rVV10 single point, 8 runs (6 atoms): from 10 s (294 k-points, light settings) to 57 s (648 k-points, spin-polarised) on 4 vCPUs (AMD EPYC), summing to 4.3 min.", "r²SCAN+rVV10 single point, 8 runs (12 atoms, spin-polarised): from 17 s (196 k-points, light settings) to 7.7 min (192 k-points, light settings) on 16 vCPUs, summing to 15 min.", "r²SCAN+rVV10 relaxation, 4 runs (spin-polarised): from 49 s (6 atoms, 294 k-points, 6 steps) to 15 min (12 atoms, 168 k-points, 10 steps) on 16 vCPUs (Intel Xeon), summing to 28 min.", "r²SCAN+rVV10 single point with band energies (12 atoms, 324 k-points, bands at 222 k-points, spin-polarised): 3.0 min on 16 vCPUs (Intel Xeon).", "r²SCAN+rVV10 single point with density of states (12 atoms, 72 k-points, 576-point k-mesh for the density of states, spin-polarised): 47 s on 16 vCPUs (Intel Xeon).", "r²SCAN+rVV10+SOC single point with density of states (12 atoms, 72 k-points, 576-point k-mesh for the density of states): 10 min on 16 vCPUs (Intel Xeon).", "Together these used 16 vCPU-hours."]}}